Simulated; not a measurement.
{"material": "amorphous Nb₂₇Te₇₃ oxide", "nominal_atomic_percent": {"Nb": 8.61, "O": 68.1, "Te": 23.29}, "how_its_cells_were_made": "The learned potential PET-MAD-S 1.6 cooled 6 melts of about 98 atoms (starting temperature 3200 to 3600 K) at 70 to 79 K/ps, with its pressure corrected to DFT's, to 45% of their starting temperature, and then to 300 K in a few ps. VASP, in r²SCAN+rVV10 without spin, then relaxed each glass's atoms and volume at 0 K. Springs kept the hot anions from pairing. So fast a quench leaves more disorder than a real glass has, and the composition may really crystallise or unmix.", "cell": "Number 1 of 6. One cell's values scatter about the glass's.", "atoms_in_the_cell": {"Nb": 8, "O": 66, "Te": 23}, "structure": {"method": "A learned potential's quench, last relaxed in r²SCAN+rVV10 by our DFT code.", "cubic_cell_side_angstrom": 11.406, "positions_angstrom": {"Nb": [[9.05, 7.49, 3.62], [7.28, 11.11, 6.79], [5.77, 9.83, 10.07], [11.22, 5.0, 2.1], [1.64, 2.36, 0.05], [5.65, 0.24, 1.09], [0.59, 7.29, 9.45], [0.59, 9.8, 4.3]], "O": [[9.01, 10.23, 7.04], [0.87, 3.87, 1.09], [9.1, 9.41, 9.59], [4.15, 10.21, 8.98], [7.23, 10.7, 11.33], [2.05, 0.03, 7.76], [3.13, 5.55, 1.61], [1.22, 5.0, 3.68], [1.65, 1.21, 1.62], [9.83, 1.09, 8.64], [0.03, 10.45, 2.64], [5.78, 3.31, 10.92], [6.25, 1.79, 1.72], [7.28, 11.25, 8.89], [7.09, 5.82, 11.24], [6.4, 9.64, 6.8], [10.6, 8.64, 4.48], [6.41, 8.26, 9.37], [9.86, 8.48, 1.87], [0.34, 2.83, 8.26], [0.73, 6.74, 1.61], [3.46, 2.92, 0.87], [5.11, 0.55, 10.61], [7.66, 3.03, 4.0], [5.41, 4.61, 2.01], [4.51, 7.2, 3.23], [3.18, 2.37, 6.33], [0.08, 11.35, 5.45], [0.59, 4.56, 6.32], [1.28, 9.19, 6.24], [7.55, 0.22, 4.9], [8.21, 6.49, 4.96], [4.16, 8.93, 5.36], [8.23, 1.95, 10.53], [5.05, 9.43, 0.24], [8.82, 1.18, 2.22], [4.74, 6.56, 7.07], [10.71, 7.94, 7.97], [7.81, 2.44, 6.73], [1.96, 8.5, 3.66], [7.92, 8.99, 4.13], [9.97, 3.64, 2.66], [10.39, 6.12, 3.6], [6.56, 10.58, 2.52], [2.5, 10.98, 4.0], [1.45, 9.04, 9.02], [7.65, 4.15, 9.13], [2.0, 6.6, 7.99], [2.23, 3.57, 10.07], [7.95, 6.77, 2.21], [2.16, 6.9, 10.65], [2.67, 6.51, 5.48], [11.2, 2.06, 10.86], [7.2, 5.82, 7.13], [1.13, 2.0, 3.94], [10.1, 2.17, 5.19], [3.98, 0.07, 1.91], [1.44, 9.22, 0.83], [5.77, 5.32, 4.71], [2.26, 0.73, 10.44], [5.1, 3.46, 8.08], [9.85, 5.52, 0.71], [0.25, 5.34, 9.2], [8.58, 6.65, 9.26], [5.56, 0.89, 6.95], [11.0, 7.94, 10.83]], "Te": [[0.63, 10.16, 7.73], [3.8, 9.09, 3.58], [8.73, 3.48, 5.54], [8.71, 11.39, 10.19], [4.22, 5.33, 3.41], [2.84, 1.22, 3.08], [1.6, 4.33, 8.26], [6.55, 2.6, 9.37], [6.38, 6.82, 5.76], [8.22, 2.92, 2.12], [3.25, 7.71, 6.95], [10.16, 2.77, 9.43], [0.76, 6.06, 5.16], [5.0, 2.62, 6.36], [3.5, 0.58, 9.03], [8.85, 8.44, 7.99], [2.35, 7.44, 1.04], [8.56, 6.89, 0.39], [8.22, 10.76, 3.37], [0.53, 1.8, 5.67], [4.38, 4.47, 0.33], [6.8, 5.95, 9.18], [11.01, 9.61, 0.88]]}}, "density": {"method": "The volume that VASP's r²SCAN+rVV10 gave after the learned potential's quench.", "known_error": "It was 4% from the measured density (root mean square) in 45 oxide glasses and dense films.", "g_per_cm3": 5.3}, "thermal_conductivity": {"method": "Calculated by the harmonic theory of Allen and Feldman, in r²SCAN+rVV10 without spin, by our plane-wave PAW DFT code. That relaxed the cell's atoms again at its volume, to 0.003 eV/Å, and found its force constants by perturbation theory, at 500 eV and Γ. They were interpolated to 4×4×4 wavevectors, with the long-ranged forces of the Born charges. A mode's diffusivity sums its couplings to the others by the heat flux, and we gave that sum's delta function a Gaussian's standard deviation of 1 meV, which is four spacings of the lower half of the modes. The modes have Bose–Einstein statistics, and the structure is frozen at every temperature. Anharmonicity, the long free paths of sound waves, any electrons' heat and a film's interfaces are left out.", "known_error": "It usually reads low, and it failed its check on films. For about 55 bulk oxide glasses at room temperature, it gave a median 0.8 of the measured value, and 0.65 to 1.1 for eight in ten. About a quarter of those were measured as diffusivities, which we multiplied by our own heat capacities. For 19 oxide and nitride films the median was 0.8 too, but that range was 0.5 to 1.6, and it predicted the changes between one laboratory's films no better than assuming none. In–Zn and In–Ga–Zn oxides read 0.45 to 0.75, and no oxide of Hf or Zr could be checked. Other temperatures are nearly unchecked, and the cold values can be much lower still, as Si₃N₄'s was at 100 K.", "at_300_k_w_per_m_k": 0.563, "along_x_y_and_z_at_300_k_w_per_m_k": [0.546, 0.507, 0.637], "by_temperature_w_per_m_k": {"100 K": 0.312, "150 K": 0.409, "200 K": 0.478, "250 K": 0.527, "300 K": 0.563, "400 K": 0.609, "500 K": 0.635, "600 K": 0.651}}, "dielectric_response": {"method": "Perturbation theory in r²SCAN+rVV10 by our DFT code, on a shifted 2×2×2 mesh, with the ions' part from the harmonic modes at Γ. One soft mode can dominate that part in a cell.", "known_error": "These weren't themselves checked against measurements. In 356 oxide cells both constants were a median 2% above those of a method in VASP, whose static constant erred by about 25% against measured oxides. That one was 1.6 to 1.8 times too high for five of nine films with much La or Zr, and only 0.4 to 0.6 of the four highest measured constants, those of Nb₂O₅, SrTa₂O₆, LaLuO₃ and a bismuth borate.", "electronic_dielectric_constant": 4.69, "static_dielectric_constant": 34.8, "mean_born_charges_e": {"Nb": 6.39, "O": -2.35, "Te": 4.53}}, "run_times": ["r²SCAN+rVV10 relaxation, perturbation theory with a field and Allen–Feldman sums in our DFT code (97 atoms): 629 s on 16 vCPUs (AMD EPYC)."]}